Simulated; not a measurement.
{"formula": "MgGa2Sn", "space_group": "P4/mmm", "property": "optical response and colour of a metal", "method": {"name": "r²SCAN", "program": "dft", "known_error": "In our tests on 21 metals, its reflectance near 633 nm missed the measured one by 4 percentage points in the median, but by 19 to 28 in copper, TiN and AuAl₂, and in an earlier test by 38 in VN."}, "notes": ["The spectrum is that of independent particles, without local fields or spin–orbit coupling. The free electrons' damping isn't calculated, but taken as 0.1 eV. The transitions between bands are smeared by 0.1 eV, and their lifetimes, which would smooth peaks and dips, are left out.", "A reflectance is a flat surface's at normal incidence, and the colour is that of its mirror reflection in daylight. They and ε are means over polarisations. The film is free-standing and has that mean ε, and the sunlight is AM1.5G. The sphere is far smaller than the wavelength, and a value for a range is a mean over photon energy.", "The lowest plasmon is taken as the first energy at which ε₁ rises through zero with an ε₂ under 2, or under 5 if that zero is sharp. The strongest peak of energy loss can lie far higher. Over 8 eV ε₁ often grazes zero, so the plasmon can be many eV wide, and another zero could have counted. Its energy hasn't been tested against measurement.", "The remaining notes are on the crystal's structure and ground state.", "r²SCAN puts grey tin, the reference for Sn, about 0.1 eV per atom too far below white tin, the metal (against the real difference in Mehl et al., arXiv:2010.07168). So a metal's formation energy can be about 0.1 eV too high for each Sn atom, as our fit to measured intermetallics also finds, with a wide scatter. That changes its energy above the hull only where elemental Sn is a competing phase."], "structure": {"cell": {"a": 4.447, "c": 4.157}, "sites": [["Mg", "1a", 0, 0, 0], ["Ga", "2e", 0, 0.5, 0.5], ["Sn", "1c", 0.5, 0.5, 0]], "relaxed_in": "r²SCAN", "starting_structure": "a calculated one from the Alexandria database"}, "values": {"unscreened_plasma_energy_of_free_electrons_eV": 9.77, "least_unscreened_plasma_energy_over_polarisations_eV": 9.71, "polarisation_of_plasmon_and_onset": "none, as they are those of the mean ε", "lowest_plasmon_eV": 13.42, "interband_onset_eV": null, "reflectance_percent": {"450 nm": 83, "550 nm": 85, "633 nm": 87, "650 nm": 87}, "permittivity_at_633_nm": {"ε1": -39, "ε2": 20}, "interband_ε2": {"0.5 eV": 160, "0.75 eV": 64, "1 eV": 68, "1.25 eV": 48, "1.5 eV": 33, "2 eV": 18, "3 eV": 8.8, "5 eV": 1.9}, "plasmonic_quality_−ε1/ε2_at_633_nm": 1.9, "colour_CIELAB": {"L*": 94, "a*": 1, "b*": 1, "C*": 2}, "sunlight_absorbed_by_an_opaque_piece_percent": 12, "daylight_through_a_10_nm_film_percent": 13, "width_of_hyperbolic_range_eV": 0.0, "absorption_of_a_small_sphere_in_water_um2_per_um3": {"400 to 700 nm": 5.0, "700 to 1350 nm": 1.1}, "mean_interband_ε2_from_800_to_2500_nm": 65}, "ground_state": {"method": "r²SCAN", "program": "dft", "energy_above_hull_meV_per_atom": 146, "magnetic_order": "none"}, "notes_on_the_results": {"notes": ["The free electrons' plasma energy is 9.77 eV (9.7 across c and 9.9 along c). With the transitions between bands, the lowest plasmon lies at 13.42 eV, where the mean ε₁ rises through zero and ε₂, with the free electrons' part, is 0.08.", "The mean ε₂ of the transitions between bands is already over 1 at 0.3 eV, the lowest energy that is looked at, so no onset is given. A clear window, in which it stays under 1 just above the plasmon, is looked for only where the plasmon lies under 5 eV.", "At 633 nm, depending on the polarisation, it reflects 88% across c and 84% along c, a contrast of 4 points.", "The absorption of a small sphere of it in water has no strong, clear peak between 0.5 and 5 eV, but rises to 47 μm² per μm³ by 5 eV. The sphere's plasmon needs ε₁ near −3.5 and a small ε₂."]}, "run_times": {"this_property": ["r²SCAN single point with independent-particle optics (4 atoms, 686 k-points, 52 bands, k·p interpolation between the k-points): 38 s on 4 vCPUs (AMD EPYC)."]}}